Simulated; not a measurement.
{"formula": "Na3La2NpTe6", "space_group": "C2/m", "property": "refractive index and optical absorption", "method": {"name": "r²SCAN+rVV10 by independent particles, moved to HSE06's gap, without excitons, local fields, phonons or spin–orbit coupling", "program": "dft", "known_error": "We have no test on magnets, and in our tests on 54 other crystals with direct gaps over 1.2 eV, it missed the refractive index measured below the gap by 3% on average."}, "notes": ["Spin–orbit coupling, which is left out, splits a partly filled f shell, and may change the gap and this spectrum markedly.", "The onsets share the error of HSE06's gap. We have no test on such magnets, and in our tests on four magnetic dioxides of actinides HSE06 missed the measured gap by 0.3 eV on average.", "The remaining notes are on the crystal's structure and ground state.", "A partly filled 5f shell has several states in r²SCAN, and a calculation can end in one that is up to 0.1 eV per atom above the lowest, with another gap and another ranking of the magnetic orders.", "The ground state's moments on neptunium are the spins alone, without the orbital moments that spin–orbit coupling brings. The real moments on neptunium, and their order, may be quite different, or they may vanish.", "With moments on an open 5f shell, the gap in r²SCAN+rVV10 was typically one to two thirds of HSE06's in our tests, both without spin–orbit coupling, which may narrow them.", "With spin–orbit coupling a gap in r²SCAN+rVV10 is usually too narrow, so it needn't be nearer the real one than the gap without.", "r²SCAN+rVV10 can choose the wrong magnetic order, or give one to a crystal that really has none."], "caution": "Some of these results are doubtful; see the notes after them.", "structure": {"cell": {"a": 7.937, "b": 13.767, "c": 7.856, "beta": 109.73}, "sites": [["Na", "2a", 0, 0, 0], ["Na", "4g", 0, 0.3321, 0], ["La", "4h", 0, 0.1666, 0.5], ["Np", "2d", 0, 0.5, 0.5], ["Te", "4i", 0.2533, 0, 0.7442], ["Te", "8j", 0.2454, 0.3355, 0.7446]], "relaxed_in": "r²SCAN+rVV10", "starting_structure": "a calculated one from the Alexandria database"}, "values": {"refractive_index_at_long_wavelengths": 2.58, "electronic_permittivity": 6.65, "refractive_index_at_589_nm": 3.04, "refractive_index_at_589_nm_by_polarisation": {"nearly perpendicular to the ab plane": 2.77, "at 5° from a": 3.08, "along b": 3.26}, "birefringence_at_long_wavelengths": 0.198, "birefringence_at_589_nm": 0.492, "abbe_number": null, "onset_of_direct_absorption_at_1_per_μm_eV": 2.06, "onset_above_band_gap_eV": 0.25, "onset_of_direct_absorption_at_10_per_μm_eV": 2.55, "direct_absorption_at_589_nm_per_μm": 1.7, "efficiency_of_an_ideal_solar_cell_0.5_μm_thick_by_direct_absorption_percent": 19.5}, "ground_state": {"method": "r²SCAN+rVV10", "program": "dft", "energy_above_hull_meV_per_atom": 0, "magnetic_order": "antiferromagnetic", "kind_of_order_is_decided_in_this_method": false}, "notes_on_the_results": {"notes": ["Every transition is moved up by 0.56 eV, which makes the least direct gap 1.82 eV, as in HSE06. That is also its band gap, to within 0.02 eV.", "The transition across r²SCAN+rVV10's least direct gap is forbidden or nearly so: its Kane energy 2|p|²/m is under 0.01 eV. The first transition at that point whose mean Kane energy is 1 eV or more lies 1.30 eV higher.", "Some polarisation reaches 1 per μm at 1.96 eV, and at 2.17 eV all of them do, a spread of 0.21 eV. The first polarisation lies along b and the last at 18° from c, 90° apart.", "Up to 9 eV, the mean ε₂, smoothed by 0.1 eV, has peaks of 8.0 at 3.6 eV and 10 at 6.0 eV.", "Light of 589 nm lies above the direct gap, so the index there is the real part of a complex one, which we haven't tested and which can change fast with the wavelength. The mean index rises by 0.1357 from 656 to 486 nm, for an Abbe number of 15.1, which doesn't count, since the crystal absorbs at or near those wavelengths.", "Sunlight (AM1.5G) offers 19.4 mA/cm² above the band gap of 1.81 eV, of which a film 500 nm thick on a mirror, with no reflection at its front, absorbs 14.1. With only the radiative loss of a perfect absorber with that gap, a film's efficiency would be 19.5%.", "In a magnet one shift for all transitions is crude, and those within an ion's own shell, which colour many such crystals, are missing. With Np, spin–orbit coupling could lower the edge by anything from almost nothing to about 1.2 eV, and no value from this spectrum is corrected for that. If p, d or f levels of Np and Te form a band edge, spin–orbit coupling mixes them, which can brighten a weak or forbidden transition, though not one that parity forbids, and can shrink the spread between polarisations. r²SCAN+rVV10 misplaces the f levels of La and Np, so the transitions from or to them are unreliable.", "The remaining notes are on the crystal's structure and ground state.", "The magnetic order is undecided, since the lowest states are too close to rank with confidence.", "The gap depends on the order: in r²SCAN+rVV10 and on the same k-points, another state, with a net moment of 4.0 μB per formula unit, has a gap that is 0.17 eV narrower.", "The ground state's band edges weren't searched for again with spin–orbit coupling, so its gap with that may be too wide."]}, "run_times": {"this_property": ["HSE06 single point with band energies, 2 runs (24 atoms, 12 k-points, bands at 8 k-points, spin-polarised): 26 to 31 min each on 32 vCPUs (Intel Xeon).", "PBEsol+U single point, 2 runs (24 atoms, 4 k-points, spin-polarised): 28 to 74 s each on 4 vCPUs (Intel Xeon).", "PBEsol+U search for the lowest filling of the orbitals (24 atoms, 4 k-points, spin-polarised, light settings): 10 min on 4 vCPUs (Intel Xeon).", "r²SCAN+rVV10 single point with independent-particle optics, 2 runs (24 atoms, 48 k-points, spin-polarised): 4.9 min (1 k-point for the optics, 112 empty bands) and 52 min (210 empty bands, k·p interpolation between the k-points) on 16 vCPUs (Intel Xeon).", "Together these used 46 vCPU-hours."]}}